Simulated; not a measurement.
{"series": "on several surfaces: first SiCl₄ binds at X–H and loses Cl as HCl; and in this step H₂O replaces the grafted group's Cl with OH, releasing HCl", "what_changes": "the surface", "about": "These values are gathered from the members' own records, and the series may have further members that aren't given here. A pair of members is compared in the methods that have both. The methods disagree on it if two put it in opposite orders, each by more than any stated margin, and it's otherwise too close to tell if one is within that margin. Signs are counted likewise. A percentage is null where the mean size is within the margin. Agreement between methods doesn't show that they're right.", "quantities": [{"quantity": "the barrier from the lowest earlier minimum on the surface to the saddle, in eV", "methods_and_checks": [{"for": ["amorphous InGaZnO₄ with 6.9 OH per nm²"], "about": "Plane-wave PAW DFT on slabs in the DFT code, with no zero-point terms. A learned potential proposed the structures, r²SCAN+rVV10 converged them, and any other method is a single point on those. This sort of step missed our check against measurements. Against 4 measured apparent activation energies, of silanes with silica's OH and of water with Al–CH₃, with zero-point terms added, r²SCAN+rVV10 was off by 0.27 eV on average (31% of their mean size), and too low in 2. On the same structures the error was 0.26 eV (30%) in HSE06-D3(BJ), 0.28 eV (33%) in rev-vdW-DF2, 0.48 eV (56%) in RPBE. Of 5 differences over 0.3 eV between those cases, r²SCAN+rVV10 had the right sign in 3, and was off by 0.45 eV (55%) on average. One reference was measured in supercritical CO₂, and one is our slope through two measured rates. No barrier of a metal precursor, or on a nitride, was checked. As a rough test of energies, one molecule's ligand exchanges in r²SCAN+rVV10 released this share of a whole cycle's measured heat, which includes the film's condensation: 72% for Al₂O₃. RPBE has no dispersion term, so can put a state that dispersion binds, as it does a large adsorbed molecule, far too high. The methods' agreement is therefore also counted without it."}, {"for": ["amorphous SiO₂ with 4.1 OH per nm²", "α-cristobalite SiO₂(101) with 4.9 single silanols per nm²"], "about": "Plane-wave PAW DFT on slabs in the DFT code, with no zero-point terms. A learned potential proposed the structures, r²SCAN+rVV10 converged them, and any other method is a single point on those. This sort of step missed our check against measurements. Against 4 measured apparent activation energies, of silanes with silica's OH and of water with Al–CH₃, with zero-point terms added, r²SCAN+rVV10 was off by 0.27 eV on average (31% of their mean size), and too low in 2. On the same structures the error was 0.26 eV (30%) in HSE06-D3(BJ), 0.28 eV (33%) in rev-vdW-DF2, 0.48 eV (56%) in RPBE. Of 5 differences over 0.3 eV between those cases, r²SCAN+rVV10 had the right sign in 3, and was off by 0.45 eV (55%) on average. One reference was measured in supercritical CO₂, and one is our slope through two measured rates. No barrier of a metal precursor, or on a nitride, was checked. As a rough test of energies, one molecule's ligand exchanges in r²SCAN+rVV10 released this share of a whole cycle's measured heat, which includes the film's condensation: 72% for Al₂O₃. RPBE has no dispersion term, so can put a state that dispersion binds, as it does a large adsorbed molecule, far too high. The methods' agreement is therefore also counted without it. A value “on a cluster” is a hybrid's on the slab, corrected to the named method on a cluster that is cut from it, and so isn't independent of that hybrid's."}], "members": [{"member": "amorphous InGaZnO₄ with 6.9 OH per nm²", "note": "Its value was withheld."}, {"member": "amorphous SiO₂ with 4.1 OH per nm²", "note": "Its own record lists a doubt. It lies at whichever site of one amorphous patch its own search chose, so a difference from another member can be that of their sites.", "r²SCAN+rVV10": 0.7, "CCSD(T) on a cluster": 0.95, "HSE06-D3(BJ)": 0.86, "rev-vdW-DF2": 0.8, "RPBE": 1.2, "ωB97M-V": 0.87}, {"member": "α-cristobalite SiO₂(101) with 4.9 single silanols per nm²", "note": "Its own record lists a doubt.", "r²SCAN+rVV10": 0.68, "CCSD(T) on a cluster": 0.92, "HSE06-D3(BJ)": 0.8, "rev-vdW-DF2": 0.75, "RPBE": 1.15, "ωB97M-V": 0.81}], "agreement": {"margin": 0.03, "all methods but CCSD(T) on a cluster and RPBE": {"on_each_member's_sign": {"agree": 2, "disagree": 0}, "on_each_pair's_order": {"agree": 0, "disagree": 0, "too_close_to_tell": 1}}, "all methods": {"on_each_member's_sign": {"agree": 2, "disagree": 0}, "on_each_pair's_order": {"agree": 0, "disagree": 0, "too_close_to_tell": 1}}, "HSE06-D3(BJ) against r²SCAN+rVV10": {"on_each_member's_sign": {"agree": 2, "disagree": 0}, "on_each_pair's_order": {"agree": 0, "disagree": 0, "too_close_to_tell": 1}, "mean_difference": 0.14, "mean_absolute_difference_as_percent_of_the_mean_size": 20.3, "mean_absolute_difference_in_changes_between_members_as_percent_of_their_mean_size": null}, "rev-vdW-DF2 against r²SCAN+rVV10": {"on_each_member's_sign": {"agree": 2, "disagree": 0}, "on_each_pair's_order": {"agree": 0, "disagree": 0, "too_close_to_tell": 1}, "mean_difference": 0.085, "mean_absolute_difference_as_percent_of_the_mean_size": 12.3, "mean_absolute_difference_in_changes_between_members_as_percent_of_their_mean_size": null}, "ωB97M-V against r²SCAN+rVV10": {"on_each_member's_sign": {"agree": 2, "disagree": 0}, "on_each_pair's_order": {"agree": 0, "disagree": 0, "too_close_to_tell": 1}, "mean_difference": 0.15, "mean_absolute_difference_as_percent_of_the_mean_size": 21.7, "mean_absolute_difference_in_changes_between_members_as_percent_of_their_mean_size": null}, "CCSD(T) on a cluster against r²SCAN+rVV10": {"on_each_member's_sign": {"agree": 2, "disagree": 0}, "on_each_pair's_order": {"agree": 0, "disagree": 0, "too_close_to_tell": 1}, "mean_difference": 0.245, "mean_absolute_difference_as_percent_of_the_mean_size": 35.5, "mean_absolute_difference_in_changes_between_members_as_percent_of_their_mean_size": null}, "RPBE against r²SCAN+rVV10": {"on_each_member's_sign": {"agree": 2, "disagree": 0}, "on_each_pair's_order": {"agree": 0, "disagree": 0, "too_close_to_tell": 1}, "mean_difference": 0.485, "mean_absolute_difference_as_percent_of_the_mean_size": 70.3, "mean_absolute_difference_in_changes_between_members_as_percent_of_their_mean_size": null}}}, {"quantity": "the largest rise on the whole way from the reactants to the products, any desorption included, in eV", "methods_and_checks": [{"for": ["amorphous InGaZnO₄ with 6.9 OH per nm²"], "about": "Plane-wave PAW DFT on slabs in the DFT code, with no zero-point terms. A learned potential proposed the structures, r²SCAN+rVV10 converged them, and any other method is a single point on those. This sort of step missed our check against measurements. Against 4 measured apparent activation energies, of silanes with silica's OH and of water with Al–CH₃, with zero-point terms added, r²SCAN+rVV10 was off by 0.27 eV on average (31% of their mean size), and too low in 2. On the same structures the error was 0.26 eV (30%) in HSE06-D3(BJ), 0.28 eV (33%) in rev-vdW-DF2, 0.48 eV (56%) in RPBE. Of 5 differences over 0.3 eV between those cases, r²SCAN+rVV10 had the right sign in 3, and was off by 0.45 eV (55%) on average. One reference was measured in supercritical CO₂, and one is our slope through two measured rates. No barrier of a metal precursor, or on a nitride, was checked. As a rough test of energies, one molecule's ligand exchanges in r²SCAN+rVV10 released this share of a whole cycle's measured heat, which includes the film's condensation: 72% for Al₂O₃. RPBE has no dispersion term, so can put a state that dispersion binds, as it does a large adsorbed molecule, far too high. The methods' agreement is therefore also counted without it."}, {"for": ["amorphous SiO₂ with 4.1 OH per nm²", "α-cristobalite SiO₂(101) with 4.9 single silanols per nm²"], "about": "Plane-wave PAW DFT on slabs in the DFT code, with no zero-point terms. A learned potential proposed the structures, r²SCAN+rVV10 converged them, and any other method is a single point on those. This sort of step missed our check against measurements. Against 4 measured apparent activation energies, of silanes with silica's OH and of water with Al–CH₃, with zero-point terms added, r²SCAN+rVV10 was off by 0.27 eV on average (31% of their mean size), and too low in 2. On the same structures the error was 0.26 eV (30%) in HSE06-D3(BJ), 0.28 eV (33%) in rev-vdW-DF2, 0.48 eV (56%) in RPBE. Of 5 differences over 0.3 eV between those cases, r²SCAN+rVV10 had the right sign in 3, and was off by 0.45 eV (55%) on average. One reference was measured in supercritical CO₂, and one is our slope through two measured rates. No barrier of a metal precursor, or on a nitride, was checked. As a rough test of energies, one molecule's ligand exchanges in r²SCAN+rVV10 released this share of a whole cycle's measured heat, which includes the film's condensation: 72% for Al₂O₃. RPBE has no dispersion term, so can put a state that dispersion binds, as it does a large adsorbed molecule, far too high. The methods' agreement is therefore also counted without it. A value “on a cluster” is a hybrid's on the slab, corrected to the named method on a cluster that is cut from it, and so isn't independent of that hybrid's."}], "members": [{"member": "amorphous InGaZnO₄ with 6.9 OH per nm²", "note": "Its value was withheld."}, {"member": "amorphous SiO₂ with 4.1 OH per nm²", "note": "Its own record lists a doubt. It lies at whichever site of one amorphous patch its own search chose, so a difference from another member can be that of their sites.", "r²SCAN+rVV10": 0.7, "CCSD(T) on a cluster": 0.95, "HSE06-D3(BJ)": 0.86, "rev-vdW-DF2": 0.8, "RPBE": 1.2, "ωB97M-V": 0.87}, {"member": "α-cristobalite SiO₂(101) with 4.9 single silanols per nm²", "note": "Its own record lists a doubt.", "r²SCAN+rVV10": 0.68, "CCSD(T) on a cluster": 0.92, "HSE06-D3(BJ)": 0.8, "rev-vdW-DF2": 0.75, "RPBE": 1.15, "ωB97M-V": 0.81}], "agreement": {"margin": 0.03, "all methods but CCSD(T) on a cluster and RPBE": {"on_each_member's_sign": {"agree": 2, "disagree": 0}, "on_each_pair's_order": {"agree": 0, "disagree": 0, "too_close_to_tell": 1}}, "all methods": {"on_each_member's_sign": {"agree": 2, "disagree": 0}, "on_each_pair's_order": {"agree": 0, "disagree": 0, "too_close_to_tell": 1}}, "HSE06-D3(BJ) against r²SCAN+rVV10": {"on_each_member's_sign": {"agree": 2, "disagree": 0}, "on_each_pair's_order": {"agree": 0, "disagree": 0, "too_close_to_tell": 1}, "mean_difference": 0.14, "mean_absolute_difference_as_percent_of_the_mean_size": 20.3, "mean_absolute_difference_in_changes_between_members_as_percent_of_their_mean_size": null}, "rev-vdW-DF2 against r²SCAN+rVV10": {"on_each_member's_sign": {"agree": 2, "disagree": 0}, "on_each_pair's_order": {"agree": 0, "disagree": 0, "too_close_to_tell": 1}, "mean_difference": 0.085, "mean_absolute_difference_as_percent_of_the_mean_size": 12.3, "mean_absolute_difference_in_changes_between_members_as_percent_of_their_mean_size": null}, "ωB97M-V against r²SCAN+rVV10": {"on_each_member's_sign": {"agree": 2, "disagree": 0}, "on_each_pair's_order": {"agree": 0, "disagree": 0, "too_close_to_tell": 1}, "mean_difference": 0.15, "mean_absolute_difference_as_percent_of_the_mean_size": 21.7, "mean_absolute_difference_in_changes_between_members_as_percent_of_their_mean_size": null}, "CCSD(T) on a cluster against r²SCAN+rVV10": {"on_each_member's_sign": {"agree": 2, "disagree": 0}, "on_each_pair's_order": {"agree": 0, "disagree": 0, "too_close_to_tell": 1}, "mean_difference": 0.245, "mean_absolute_difference_as_percent_of_the_mean_size": 35.5, "mean_absolute_difference_in_changes_between_members_as_percent_of_their_mean_size": null}, "RPBE against r²SCAN+rVV10": {"on_each_member's_sign": {"agree": 2, "disagree": 0}, "on_each_pair's_order": {"agree": 0, "disagree": 0, "too_close_to_tell": 1}, "mean_difference": 0.485, "mean_absolute_difference_as_percent_of_the_mean_size": 70.3, "mean_absolute_difference_in_changes_between_members_as_percent_of_their_mean_size": null}}}, {"quantity": "the saddle's energy from the gas, in eV", "methods_and_checks": [{"for": ["amorphous InGaZnO₄ with 6.9 OH per nm²"], "about": "Plane-wave PAW DFT on slabs in the DFT code, with no zero-point terms. A learned potential proposed the structures, r²SCAN+rVV10 converged them, and any other method is a single point on those. This sort of step missed our check against measurements. Against 4 measured apparent activation energies, of silanes with silica's OH and of water with Al–CH₃, with zero-point terms added, r²SCAN+rVV10 was off by 0.27 eV on average (31% of their mean size), and too low in 2. On the same structures the error was 0.26 eV (30%) in HSE06-D3(BJ), 0.28 eV (33%) in rev-vdW-DF2, 0.48 eV (56%) in RPBE. Of 5 differences over 0.3 eV between those cases, r²SCAN+rVV10 had the right sign in 3, and was off by 0.45 eV (55%) on average. One reference was measured in supercritical CO₂, and one is our slope through two measured rates. No barrier of a metal precursor, or on a nitride, was checked. As a rough test of energies, one molecule's ligand exchanges in r²SCAN+rVV10 released this share of a whole cycle's measured heat, which includes the film's condensation: 72% for Al₂O₃. RPBE has no dispersion term, so can put a state that dispersion binds, as it does a large adsorbed molecule, far too high. The methods' agreement is therefore also counted without it."}, {"for": ["amorphous SiO₂ with 4.1 OH per nm²", "α-cristobalite SiO₂(101) with 4.9 single silanols per nm²"], "about": "Plane-wave PAW DFT on slabs in the DFT code, with no zero-point terms. A learned potential proposed the structures, r²SCAN+rVV10 converged them, and any other method is a single point on those. This sort of step missed our check against measurements. Against 4 measured apparent activation energies, of silanes with silica's OH and of water with Al–CH₃, with zero-point terms added, r²SCAN+rVV10 was off by 0.27 eV on average (31% of their mean size), and too low in 2. On the same structures the error was 0.26 eV (30%) in HSE06-D3(BJ), 0.28 eV (33%) in rev-vdW-DF2, 0.48 eV (56%) in RPBE. Of 5 differences over 0.3 eV between those cases, r²SCAN+rVV10 had the right sign in 3, and was off by 0.45 eV (55%) on average. One reference was measured in supercritical CO₂, and one is our slope through two measured rates. No barrier of a metal precursor, or on a nitride, was checked. As a rough test of energies, one molecule's ligand exchanges in r²SCAN+rVV10 released this share of a whole cycle's measured heat, which includes the film's condensation: 72% for Al₂O₃. RPBE has no dispersion term, so can put a state that dispersion binds, as it does a large adsorbed molecule, far too high. The methods' agreement is therefore also counted without it. A value “on a cluster” is a hybrid's on the slab, corrected to the named method on a cluster that is cut from it, and so isn't independent of that hybrid's."}], "members": [{"member": "amorphous InGaZnO₄ with 6.9 OH per nm²", "note": "Its value was withheld."}, {"member": "amorphous SiO₂ with 4.1 OH per nm²", "note": "Its own record lists a doubt. It lies at whichever site of one amorphous patch its own search chose, so a difference from another member can be that of their sites.", "r²SCAN+rVV10": 0.15, "CCSD(T) on a cluster": 0.44, "HSE06-D3(BJ)": 0.34, "rev-vdW-DF2": 0.29, "RPBE": 0.9, "ωB97M-V": 0.35}, {"member": "α-cristobalite SiO₂(101) with 4.9 single silanols per nm²", "note": "Its own record lists a doubt.", "r²SCAN+rVV10": -0.06, "CCSD(T) on a cluster": 0.24, "HSE06-D3(BJ)": 0.07, "rev-vdW-DF2": 0.06, "RPBE": 0.76, "ωB97M-V": 0.14}], "agreement": {"margin": 0.03, "all methods but CCSD(T) on a cluster and RPBE": {"on_each_member's_sign": {"agree": 1, "disagree": 1}, "on_each_pair's_order": {"agree": 1, "disagree": 0}}, "all methods": {"on_each_member's_sign": {"agree": 1, "disagree": 1}, "on_each_pair's_order": {"agree": 1, "disagree": 0}}, "HSE06-D3(BJ) against r²SCAN+rVV10": {"on_each_member's_sign": {"agree": 1, "disagree": 1}, "on_each_pair's_order": {"agree": 1, "disagree": 0}, "mean_difference": 0.16, "mean_absolute_difference_as_percent_of_the_mean_size": 152.4, "mean_absolute_difference_in_changes_between_members_as_percent_of_their_mean_size": 28.6}, "rev-vdW-DF2 against r²SCAN+rVV10": {"on_each_member's_sign": {"agree": 1, "disagree": 1}, "on_each_pair's_order": {"agree": 1, "disagree": 0}, "mean_difference": 0.13, "mean_absolute_difference_as_percent_of_the_mean_size": 123.8, "mean_absolute_difference_in_changes_between_members_as_percent_of_their_mean_size": 9.5}, "ωB97M-V against r²SCAN+rVV10": {"on_each_member's_sign": {"agree": 1, "disagree": 1}, "on_each_pair's_order": {"agree": 1, "disagree": 0}, "mean_difference": 0.2, "mean_absolute_difference_as_percent_of_the_mean_size": 190.5, "mean_absolute_difference_in_changes_between_members_as_percent_of_their_mean_size": 0.0}, "CCSD(T) on a cluster against r²SCAN+rVV10": {"on_each_member's_sign": {"agree": 1, "disagree": 1}, "on_each_pair's_order": {"agree": 1, "disagree": 0}, "mean_difference": 0.295, "mean_absolute_difference_as_percent_of_the_mean_size": 281.0, "mean_absolute_difference_in_changes_between_members_as_percent_of_their_mean_size": 4.8}, "RPBE against r²SCAN+rVV10": {"on_each_member's_sign": {"agree": 1, "disagree": 1}, "on_each_pair's_order": {"agree": 1, "disagree": 0}, "mean_difference": 0.785, "mean_absolute_difference_as_percent_of_the_mean_size": 747.6, "mean_absolute_difference_in_changes_between_members_as_percent_of_their_mean_size": 33.3}}}, {"quantity": "the adsorption energy, in eV", "methods_and_checks": [{"for": ["amorphous InGaZnO₄ with 6.9 OH per nm²"], "about": "Plane-wave PAW DFT on slabs in the DFT code, with no zero-point terms. A learned potential proposed the structures, r²SCAN+rVV10 converged them, and any other method is a single point on those. This sort of step missed our check against measurements. Against 4 measured apparent activation energies, of silanes with silica's OH and of water with Al–CH₃, with zero-point terms added, r²SCAN+rVV10 was off by 0.27 eV on average (31% of their mean size), and too low in 2. On the same structures the error was 0.26 eV (30%) in HSE06-D3(BJ), 0.28 eV (33%) in rev-vdW-DF2, 0.48 eV (56%) in RPBE. Of 5 differences over 0.3 eV between those cases, r²SCAN+rVV10 had the right sign in 3, and was off by 0.45 eV (55%) on average. One reference was measured in supercritical CO₂, and one is our slope through two measured rates. No barrier of a metal precursor, or on a nitride, was checked. As a rough test of energies, one molecule's ligand exchanges in r²SCAN+rVV10 released this share of a whole cycle's measured heat, which includes the film's condensation: 72% for Al₂O₃. RPBE has no dispersion term, so can put a state that dispersion binds, as it does a large adsorbed molecule, far too high. The methods' agreement is therefore also counted without it."}, {"for": ["amorphous SiO₂ with 4.1 OH per nm²", "α-cristobalite SiO₂(101) with 4.9 single silanols per nm²"], "about": "Plane-wave PAW DFT on slabs in the DFT code, with no zero-point terms. A learned potential proposed the structures, r²SCAN+rVV10 converged them, and any other method is a single point on those. This sort of step missed our check against measurements. Against 4 measured apparent activation energies, of silanes with silica's OH and of water with Al–CH₃, with zero-point terms added, r²SCAN+rVV10 was off by 0.27 eV on average (31% of their mean size), and too low in 2. On the same structures the error was 0.26 eV (30%) in HSE06-D3(BJ), 0.28 eV (33%) in rev-vdW-DF2, 0.48 eV (56%) in RPBE. Of 5 differences over 0.3 eV between those cases, r²SCAN+rVV10 had the right sign in 3, and was off by 0.45 eV (55%) on average. One reference was measured in supercritical CO₂, and one is our slope through two measured rates. No barrier of a metal precursor, or on a nitride, was checked. As a rough test of energies, one molecule's ligand exchanges in r²SCAN+rVV10 released this share of a whole cycle's measured heat, which includes the film's condensation: 72% for Al₂O₃. RPBE has no dispersion term, so can put a state that dispersion binds, as it does a large adsorbed molecule, far too high. The methods' agreement is therefore also counted without it. A value “on a cluster” is a hybrid's on the slab, corrected to the named method on a cluster that is cut from it, and so isn't independent of that hybrid's."}], "members": [{"member": "amorphous InGaZnO₄ with 6.9 OH per nm²", "note": "Its own record lists a doubt. It lies at whichever site of one amorphous patch its own search chose, so a difference from another member can be that of their sites.", "r²SCAN+rVV10": -0.81, "HSE06-D3(BJ)": -0.78, "rev-vdW-DF2": -0.76, "RPBE": -0.33, "ωB97M-V": -0.73}, {"member": "amorphous SiO₂ with 4.1 OH per nm²", "note": "Its own record lists a doubt. It lies at whichever site of one amorphous patch its own search chose, so a difference from another member can be that of their sites.", "r²SCAN+rVV10": -0.55, "CCSD(T) on a cluster": -0.51, "HSE06-D3(BJ)": -0.52, "rev-vdW-DF2": -0.51, "RPBE": -0.3, "ωB97M-V": -0.52}, {"member": "α-cristobalite SiO₂(101) with 4.9 single silanols per nm²", "note": "Its own record lists a doubt.", "r²SCAN+rVV10": -0.74, "CCSD(T) on a cluster": -0.68, "HSE06-D3(BJ)": -0.73, "rev-vdW-DF2": -0.69, "RPBE": -0.39, "ωB97M-V": -0.67}], "agreement": {"margin": 0.03, "all methods but RPBE and CCSD(T) on a cluster": {"on_each_member's_sign": {"agree": 3, "disagree": 0}, "on_each_pair's_order": {"agree": 3, "disagree": 0}}, "all methods": {"on_each_member's_sign": {"agree": 3, "disagree": 0}, "on_each_pair's_order": {"agree": 1, "disagree": 1, "too_close_to_tell": 1}}, "HSE06-D3(BJ) against r²SCAN+rVV10": {"on_each_member's_sign": {"agree": 3, "disagree": 0}, "on_each_pair's_order": {"agree": 3, "disagree": 0}, "mean_difference": 0.0233, "mean_absolute_difference_as_percent_of_the_mean_size": 3.3, "mean_absolute_difference_in_changes_between_members_as_percent_of_their_mean_size": 7.7}, "rev-vdW-DF2 against r²SCAN+rVV10": {"on_each_member's_sign": {"agree": 3, "disagree": 0}, "on_each_pair's_order": {"agree": 3, "disagree": 0}, "mean_difference": 0.0467, "mean_absolute_difference_as_percent_of_the_mean_size": 6.7, "mean_absolute_difference_in_changes_between_members_as_percent_of_their_mean_size": 3.8}, "ωB97M-V against r²SCAN+rVV10": {"on_each_member's_sign": {"agree": 3, "disagree": 0}, "on_each_pair's_order": {"agree": 3, "disagree": 0}, "mean_difference": 0.06, "mean_absolute_difference_as_percent_of_the_mean_size": 8.6, "mean_absolute_difference_in_changes_between_members_as_percent_of_their_mean_size": 19.2}, "RPBE against r²SCAN+rVV10": {"on_each_member's_sign": {"agree": 3, "disagree": 0}, "on_each_pair's_order": {"agree": 1, "disagree": 1, "too_close_to_tell": 1}, "mean_difference": 0.36, "mean_absolute_difference_as_percent_of_the_mean_size": 51.4, "mean_absolute_difference_in_changes_between_members_as_percent_of_their_mean_size": 88.5}, "CCSD(T) on a cluster against r²SCAN+rVV10": {"on_each_member's_sign": {"agree": 2, "disagree": 0}, "on_each_pair's_order": {"agree": 1, "disagree": 0}, "mean_difference": 0.05, "mean_absolute_difference_as_percent_of_the_mean_size": 7.8, "mean_absolute_difference_in_changes_between_members_as_percent_of_their_mean_size": 10.5}}}, {"quantity": "the reaction energy, in eV", "methods_and_checks": [{"for": ["amorphous InGaZnO₄ with 6.9 OH per nm²"], "about": "Plane-wave PAW DFT on slabs in the DFT code, with no zero-point terms. A learned potential proposed the structures, r²SCAN+rVV10 converged them, and any other method is a single point on those. This sort of step missed our check against measurements. Against 4 measured apparent activation energies, of silanes with silica's OH and of water with Al–CH₃, with zero-point terms added, r²SCAN+rVV10 was off by 0.27 eV on average (31% of their mean size), and too low in 2. On the same structures the error was 0.26 eV (30%) in HSE06-D3(BJ), 0.28 eV (33%) in rev-vdW-DF2, 0.48 eV (56%) in RPBE. Of 5 differences over 0.3 eV between those cases, r²SCAN+rVV10 had the right sign in 3, and was off by 0.45 eV (55%) on average. One reference was measured in supercritical CO₂, and one is our slope through two measured rates. No barrier of a metal precursor, or on a nitride, was checked. As a rough test of energies, one molecule's ligand exchanges in r²SCAN+rVV10 released this share of a whole cycle's measured heat, which includes the film's condensation: 72% for Al₂O₃. RPBE has no dispersion term, so can put a state that dispersion binds, as it does a large adsorbed molecule, far too high. The methods' agreement is therefore also counted without it."}, {"for": ["amorphous SiO₂ with 4.1 OH per nm²", "α-cristobalite SiO₂(101) with 4.9 single silanols per nm²"], "about": "Plane-wave PAW DFT on slabs in the DFT code, with no zero-point terms. A learned potential proposed the structures, r²SCAN+rVV10 converged them, and any other method is a single point on those. This sort of step missed our check against measurements. Against 4 measured apparent activation energies, of silanes with silica's OH and of water with Al–CH₃, with zero-point terms added, r²SCAN+rVV10 was off by 0.27 eV on average (31% of their mean size), and too low in 2. On the same structures the error was 0.26 eV (30%) in HSE06-D3(BJ), 0.28 eV (33%) in rev-vdW-DF2, 0.48 eV (56%) in RPBE. Of 5 differences over 0.3 eV between those cases, r²SCAN+rVV10 had the right sign in 3, and was off by 0.45 eV (55%) on average. One reference was measured in supercritical CO₂, and one is our slope through two measured rates. No barrier of a metal precursor, or on a nitride, was checked. As a rough test of energies, one molecule's ligand exchanges in r²SCAN+rVV10 released this share of a whole cycle's measured heat, which includes the film's condensation: 72% for Al₂O₃. RPBE has no dispersion term, so can put a state that dispersion binds, as it does a large adsorbed molecule, far too high. The methods' agreement is therefore also counted without it. A value “on a cluster” is a hybrid's on the slab, corrected to the named method on a cluster that is cut from it, and so isn't independent of that hybrid's."}], "members": [{"member": "amorphous InGaZnO₄ with 6.9 OH per nm²", "note": "Its own record lists a doubt. In RPBE another of its products lies lower. It lies at whichever site of one amorphous patch its own search chose, so a difference from another member can be that of their sites.", "r²SCAN+rVV10": -0.5, "HSE06-D3(BJ)": -0.42, "rev-vdW-DF2": -0.44, "RPBE": -0.25, "ωB97M-V": -0.49}, {"member": "amorphous SiO₂ with 4.1 OH per nm²", "note": "Its own record lists a doubt. It lies at whichever site of one amorphous patch its own search chose, so a difference from another member can be that of their sites.", "r²SCAN+rVV10": -0.34, "HSE06-D3(BJ)": -0.2, "rev-vdW-DF2": -0.28, "RPBE": -0.24, "ωB97M-V": -0.29}, {"member": "α-cristobalite SiO₂(101) with 4.9 single silanols per nm²", "note": "Its own record lists a doubt.", "r²SCAN+rVV10": -0.49, "HSE06-D3(BJ)": -0.39, "rev-vdW-DF2": -0.42, "RPBE": -0.33, "ωB97M-V": -0.46}], "agreement": {"margin": 0.03, "all methods but RPBE": {"on_each_member's_sign": {"agree": 3, "disagree": 0}, "on_each_pair's_order": {"agree": 2, "disagree": 0, "too_close_to_tell": 1}}, "all methods": {"on_each_member's_sign": {"agree": 3, "disagree": 0}, "on_each_pair's_order": {"agree": 1, "disagree": 0, "too_close_to_tell": 2}}, "HSE06-D3(BJ) against r²SCAN+rVV10": {"on_each_member's_sign": {"agree": 3, "disagree": 0}, "on_each_pair's_order": {"agree": 2, "disagree": 0, "too_close_to_tell": 1}, "mean_difference": 0.107, "mean_absolute_difference_as_percent_of_the_mean_size": 24.1, "mean_absolute_difference_in_changes_between_members_as_percent_of_their_mean_size": 37.5}, "rev-vdW-DF2 against r²SCAN+rVV10": {"on_each_member's_sign": {"agree": 3, "disagree": 0}, "on_each_pair's_order": {"agree": 2, "disagree": 0, "too_close_to_tell": 1}, "mean_difference": 0.0633, "mean_absolute_difference_as_percent_of_the_mean_size": 14.3, "mean_absolute_difference_in_changes_between_members_as_percent_of_their_mean_size": 6.3}, "ωB97M-V against r²SCAN+rVV10": {"on_each_member's_sign": {"agree": 3, "disagree": 0}, "on_each_pair's_order": {"agree": 2, "disagree": 0, "too_close_to_tell": 1}, "mean_difference": 0.03, "mean_absolute_difference_as_percent_of_the_mean_size": 6.8, "mean_absolute_difference_in_changes_between_members_as_percent_of_their_mean_size": 25.0}, "RPBE against r²SCAN+rVV10": {"on_each_member's_sign": {"agree": 3, "disagree": 0}, "on_each_pair's_order": {"agree": 1, "disagree": 0, "too_close_to_tell": 2}, "mean_difference": 0.17, "mean_absolute_difference_as_percent_of_the_mean_size": 38.3, "mean_absolute_difference_in_changes_between_members_as_percent_of_their_mean_size": 93.8}}}]}